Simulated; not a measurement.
{"formula": "Cu3OF5", "space_group": "P-1", "property": "relaxed structure and formation energy", "method": {"name": "r²SCAN", "program": "dft", "known_error": "On oxides and halides in our tests, it missed measured formation enthalpies by 0.07 eV per atom and volumes by 1% on average. Its competing phases and elements may have used any of our builds. Put on one zero, their energies agreed within 0.13 meV per atom in nine of ten, but about one magnetic run in fifty ended in another state."}, "notes": ["The hull is built from a list of measured and predicted phases of these elements, in the same method. Most of those were relaxed by a learned potential and then loosely by DFT, which in a few left the potential's cell as it was.", "In our tests the cohesive energies of 22 transition metals missed by 0.4 eV per atom on average, and a compound carries its elements' errors in proportion.", "A label such as Cu1 counts that element's sites, in the structure's order.", "The formation energy is relative to fcc Cu, O₂ molecules and F₂ molecules.", "Its gap is called direct or indirect in the zone of the magnetic cell, which is twice as large as the crystal's primitive cell and folds its bands.", "r²SCAN can choose the wrong magnetic order, or give one to a crystal that really has none."], "caution": "Some of these results are doubtful; see the notes after them.", "structure": {"cell": {"a": 5.39, "b": 5.539, "c": 7.609, "alpha": 73.01, "beta": 71.76, "gamma": 70.72}, "sites": [["Cu", "1a", 0, 0, 0], ["Cu", "1b", 0, 0, 0.5], ["Cu", "2i", 0.3074, 0.3766, 0.1681], ["Cu", "2i", 0.3215, 0.3228, 0.6796], ["O", "2i", 0.0152, 0.6698, 0.1513], ["F", "2i", 0.0905, 0.1284, 0.2284], ["F", "2i", 0.2106, 0.2316, 0.4927], ["F", "2i", 0.318, 0.7152, 0.4854], ["F", "2i", 0.379, 0.915, 0.8462], ["F", "2i", 0.4509, 0.4209, 0.8519]], "relaxed_in": "r²SCAN", "before_relaxation": {"source": "a calculated one from the Materials Project", "space_group": "P-1", "cell": {"a": 5.388, "b": 5.535, "c": 7.541, "alpha": 73.6, "beta": 72.24, "gamma": 70.59}, "sites": [["Cu", "1a", 0, 0, 0], ["Cu", "1b", 0, 0, 0.5], ["Cu", "2i", 0.306, 0.3766, 0.1625], ["Cu", "2i", 0.3208, 0.3231, 0.6798], ["O", "2i", 0.0133, 0.6686, 0.1519], ["F", "2i", 0.0836, 0.1274, 0.2274], ["F", "2i", 0.2051, 0.2331, 0.494], ["F", "2i", 0.3234, 0.7188, 0.4813], ["F", "2i", 0.3834, 0.919, 0.8481], ["F", "2i", 0.4469, 0.4256, 0.8533]]}}, "values": {"formation_energy_eV_per_atom": -1.546, "energy_above_hull_meV_per_atom": 70, "cohesive_energy_eV_per_atom": 3.65, "band_gap_eV": 0.07, "gap_is_direct": false, "least_direct_gap_eV": 0.11, "density_g_per_cm3": 5.03, "volume_Å3_per_atom": 11.06, "magnetic_order": "antiferromagnetic", "kind_of_order_is_decided_in_this_method": true, "net_moment_μB_per_formula_unit": 0.0, "dimensions_of_bonding": 3, "is_polar": false, "nearest_neighbours_Å": {"Cu–O": 1.85, "Cu–F": 1.91}, "neighbours": {"Cu1": "2 O at 1.85 Å and 4 F (2 at 1.99 and 2 at 2.29 Å) [CuO₂F₄ octahedron, uneven bonds, angles 83 to 97°]", "Cu2": "6 F (2 at 1.91, 2 at 1.94 and 2 at 1.95 Å) [CuF₆ octahedron, angles 82 to 98°]", "Cu3 and Cu4": "1 O at 1.86 Å and 5 F (3 at 1.91 to 1.96 and 2 at 2.22 to 2.31 Å) [CuOF₅ octahedron, uneven bonds, angles 73 to 110°]", "O": "3 Cu (1 at 1.85 and 2 at 1.86 Å)", "F1 and F2": "3 Cu (2 at 1.94 to 1.96 and 1 at 2.29 to 2.31 Å, the nearest two 109 to 135° apart)", "F3 and F5": "3 Cu (2 at 1.91 to 1.94 and 1 at 2.24 to 2.25 Å, the nearest two 133 to 137° apart)", "F4": "3 Cu (1 at 1.91, 1 at 1.99 and 1 at 2.22 Å)"}, "shortest_distances_of_other_pairs_Å": {"Cu–Cu": 3.0}, "lowest_mixture_of_other_formulas": [{"formula": "CuF2", "space_group": "P2_1/c", "share_of_atoms": 0.667, "formation_energy_eV_per_atom": -1.833, "structure_is_from": "the Materials Project"}, {"formula": "Cu2OF2", "space_group": "C2/c", "share_of_atoms": 0.278, "formation_energy_eV_per_atom": -1.414, "structure_is_from": "our own calculations"}, {"formula": "O2", "space_group": "C2/m", "share_of_atoms": 0.056, "formation_energy_eV_per_atom": -0.028, "structure_is_from": "the Materials Project"}], "energy_above_that_mixture_meV_per_atom": 70}, "notes_on_the_results": {"notes": ["DFT reaches this structure both by itself and after a learned potential has taken the relaxation's first steps. No distortion of lower symmetry was looked for, except any that an order of spins or orbitals brings, so the crystal may be unstable against one.", "Through its 2 O and 4 F, Cu1 shares edges with 2 Cu, and corners with 8 Cu (Cu–O/F–Cu 123 to 139°). Through its 6 F, Cu2 shares edges with 2 Cu, and corners with 8 Cu (Cu–F–Cu 122 to 135°). Through their 1 O and 5 F, Cu3 and Cu4 each share edges with 2 Cu, and corners with 8 Cu (Cu–O/F–Cu 122 to 139°).", "Another structure of this formula, one from the Materials Project in space group P1, lies 5 meV per atom above the crystal, which counts as a tie, and its volume is about 2% smaller.", "Without a U, the gap in r²SCAN of a compound with moments on an open d shell can be several times too narrow."]}, "run_times": {"relaxation_and_ground_state": ["The learned potential PET-MAD, first guess at the structure, which DFT may not use (18 atoms): 23 s on 4 vCPUs (AMD EPYC).", "r²SCAN single point, 55 runs: from 7 s (18 atoms, 144 k-points, light settings) to 2.9 min (36 atoms, 240 k-points, spin-polarised) on 16 vCPUs, summing to 27 min.", "r²SCAN relaxation, 6 runs (spin-polarised): from 27 s (18 atoms, 80 k-points, 7 steps) to 2.0 min (36 atoms, 112 k-points, 12 steps) on 16 vCPUs (AMD EPYC), summing to 8.0 min.", "r²SCAN single point with band energies, 3 runs (36 atoms, 240 k-points, spin-polarised): from 83 s (bands at 29 k-points) to 2.5 min (bands at 161 k-points) on 16 vCPUs (AMD EPYC), summing to 6.0 min.", "Together these used 11 vCPU-hours."]}}